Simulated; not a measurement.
{"formula": "Sr2CuRuO6", "space_group": "Cm", "property": "phonon spectrum", "method": {"name": "harmonic phonons by finite displacements in r²SCAN", "program": "Our DFT code for the forces and phonopy 4.13 for the interpolation, with our own scripts for the force constants and sums", "known_error": "In our tests of r²SCAN, 11 of 136 crystals with a measured structure had an imaginary mode, and in 7 crystals whose lowest mode was at 20i to 73i cm⁻¹, VASP's lay within 9 cm⁻¹ of it."}, "notes": ["The force constants are from frozen waves at 6 distinct wavevectors, on a superlattice that is at least 10 Å across.", "The zone's boundary is listed only where a wave doubles the cell.", "The dispersion's lines are in the reciprocal axes of the conventional cell, and run from Γ up to the wave that doubles the primitive cell. A point with * is interpolated, which is least sure for the lowest branches, and can make a real mode imaginary. Without the LO–TO splitting, its longitudinal modes may be too low at ζ = 0, and any interpolated point is less sure.", "A negative frequency is an imaginary one.", "Wavevectors q are in the reciprocal axes of the conventional cell.", "The remaining notes are on the crystal's structure and ground state.", "r²SCAN binds monovalent Cu in oxides too weakly against divalent Cu and the metal, by about 0.1 eV for each Cu atom in our test against measurement. So it makes Cu₂O unstable against CuO and Cu, though the real one is stable.", "r²SCAN can choose the wrong magnetic order, or give one to a crystal that really has none."], "caution": "Some of these results are doubtful; see the notes after them.", "structure": {"cell": {"a": 9.551, "b": 5.498, "c": 5.587, "beta": 125.78}, "sites": [["Sr", "2a", 0, 0, 0], ["Sr", "2a", 0.4987, 0, 0.5022], ["Cu", "2a", 0.7463, 0, 0.2571], ["Ru", "2a", 0.2442, 0, 0.7478], ["O", "2a", 0.0039, 0, 0.4482], ["O", "2a", 0.5001, 0, 0.0572], ["O", "4b", 0.2272, 0.2473, 0.9711], ["O", "4b", 0.2867, 0.2447, 0.5409]], "relaxed_in": "r²SCAN", "starting_structure": "a calculated one from the Open Quantum Materials Database"}, "values": {"has_imaginary_modes": null, "highest_frequency_cm-1": 694, "optical_frequencies_at_gamma_cm-1": [82, 97, 143, 145, 147, 153, 162, 170, 199, 202, 210, 212, 240, 248, 282, 300, 310, 355, 378, 391, 416, 488, 530, 544, 556, 572, 667], "frequencies_at_zone_boundary_cm-1": {"q = (1, 0, 0)": [-14, 82, 95, 118, 119, 147, 149, 158, 163, 176, 209, 219, 225, 227, 228, 280, 284, 296, 314, 328, 345, 382, 419, 434, 486, 535, 537, 552, 609, 650], "q = (0, 0, 1/2)": [66, 82, 88, 113, 118, 123, 158, 167, 179, 181, 195, 209, 212, 227, 229, 265, 283, 314, 338, 342, 345, 375, 401, 420, 463, 505, 558, 567, 628, 694], "q = (1, 0, 1/2)": [69, 72, 99, 108, 114, 126, 132, 143, 162, 184, 195, 211, 215, 236, 244, 273, 278, 311, 317, 326, 355, 372, 408, 449, 459, 499, 566, 579, 607, 692], "q = (1/2, 1/2, 0)": [76, 79, 100, 114, 115, 127, 160, 173, 182, 198, 208, 217, 231, 244, 255, 261, 265, 301, 316, 354, 364, 373, 387, 407, 480, 490, 549, 582, 631, 664], "q = (1/2, 1/2, 1/2)": [81, 97, 100, 103, 111, 123, 145, 147, 179, 185, 208, 222, 231, 250, 258, 271, 296, 310, 313, 322, 336, 362, 403, 430, 518, 530, 544, 561, 580, 640]}, "dispersion_cm-1": {"(ζ, 0, 0)": {"ζ = 0": [0, 0, 0, 82, 97, 143, 145, 147, 153, 162, 170, 199, 202, 210, 212, 240, 248, 282, 300, 310, 355, 378, 391, 416, 488, 530, 544, 556, 572, 667], "ζ = 1/2*": [43, 86, 103, 117, 118, 121, 137, 158, 164, 166, 179, 212, 226, 228, 242, 258, 274, 297, 304, 332, 362, 382, 408, 418, 482, 516, 550, 565, 616, 676], "ζ = 1": [-14, 82, 95, 118, 119, 147, 149, 158, 163, 176, 209, 219, 225, 227, 228, 280, 284, 296, 314, 328, 345, 382, 419, 434, 486, 535, 537, 552, 609, 650]}, "(0, ζ, 0)": {"ζ = 0": [0, 0, 0, 82, 97, 143, 145, 147, 153, 162, 170, 199, 202, 210, 212, 240, 248, 282, 300, 310, 355, 378, 391, 416, 488, 530, 544, 556, 572, 667], "ζ = 1/2*": [52, 84, 102, 120, 125, 135, 140, 161, 168, 176, 196, 217, 233, 246, 255, 258, 265, 297, 309, 339, 359, 370, 392, 411, 476, 503, 536, 568, 604, 659], "ζ = 1": [-14, 82, 95, 118, 119, 147, 149, 158, 163, 176, 209, 219, 225, 227, 228, 280, 284, 296, 314, 328, 345, 382, 419, 434, 486, 535, 537, 552, 609, 650]}, "(0, 0, ζ)": {"ζ = 0": [0, 0, 0, 82, 97, 143, 145, 147, 153, 162, 170, 199, 202, 210, 212, 240, 248, 282, 300, 310, 355, 378, 391, 416, 488, 530, 544, 556, 572, 667], "ζ = 1/4*": [47, 57, 101, 109, 123, 126, 136, 142, 152, 160, 171, 205, 219, 219, 244, 272, 273, 287, 310, 330, 354, 367, 394, 421, 474, 512, 551, 565, 601, 680], "ζ = 1/2": [66, 82, 88, 113, 118, 123, 158, 167, 179, 181, 195, 209, 212, 227, 229, 265, 283, 314, 338, 342, 345, 375, 401, 420, 463, 505, 558, 567, 628, 694]}}, "density_of_states": {"bin_width_cm-1": 40, "percent_of_modes": [0, 3, 13, 9, 10, 10, 9, 8, 6, 6, 5, 1, 5, 5, 3, 3, 3, 0], "percent_imaginary": "<0.1"}, "mean_frequency_cm-1": null, "zero_point_energy_meV_per_atom": null, "vibrational_entropy_J_per_K_mol_atoms": null, "isochoric_heat_capacity_J_per_K_mol_atoms": null}, "ground_state": {"method": "r²SCAN", "program": "our DFT code", "energy_above_hull_meV_per_atom": 31, "magnetic_order": "antiferromagnetic", "kind_of_order_is_decided_in_this_method": false}, "notes_on_the_results": {"notes": ["No Born charges could be had, so the LO–TO splitting is left out near Γ, and the top of each band of modes may be too low. So may the highest frequency, and any gap between the bands may be too wide or not be real.", "It isn't settled whether any mode is imaginary. The lowest calculated mode is 14i cm⁻¹ at the zone-boundary point q = (1, 0, 0). That mode's stiffness is within the calculation's noise of zero. It has 51% of its kinetic energy on O and 48% on Sr. O moves furthest.", "The sums over the modes don't count as values, since they need every mode to be real, which is in doubt. With every imaginary mode taken as a real one of the same size, the sums over the zone give a mean frequency of 293 cm⁻¹, a zero-point energy of 54.5 meV per atom, and at 298 K an entropy of 23.1 and a heat capacity of 20.6 J/(K·mol of atoms).", "The forces are those of its calculated antiferromagnetic order at 0 K.", "The remaining notes are on the crystal's structure and ground state.", "The crystal's relaxation began in space group R-3 with 10 atoms in the primitive cell, and didn't keep that symmetry.", "The magnetic order is undecided, since the states that were compared may fill their orbitals differently.", "Against the structure on which the magnetic orders were first compared, the lowest one's relaxation strains the crystal by up to 1.1% and shifts atoms by up to 0.21 Å.", "Without a U, the gap in r²SCAN of a compound with moments on an open d shell can be several times too narrow.", "The ground state leaves out spin–orbit coupling, which is strong on Ru, and can change or remove the moments, and with them the order and any gap."]}, "run_times": {"this_property": ["Our DFT code, r²SCAN single point, 153 runs (spin-polarised): from 26 s (20 atoms, 256 k-points) to 2.2 min (40 atoms, 128 k-points) on 16 vCPUs, summing to 2.8 h.", "Our DFT code, PBEsol+U single point, 12 runs (20 atoms, spin-polarised): from 12 s (24 k-points, light settings) to 24 s (40 k-points) on 4 vCPUs (AMD EPYC), summing to 3.6 min.", "Our DFT code, PBEsol+U single point (20 atoms, 400 k-points, spin-polarised): 66 s on 16 vCPUs (AMD EPYC).", "Our DFT code, PBEsol+U search for the lowest filling of the orbitals, 2 runs (20 atoms, 12 k-points, spin-polarised, light settings): 16 to 63 s each on 4 vCPUs (AMD EPYC).", "Our DFT code, PBEsol+U relaxation, 2 runs (20 atoms, 168 k-points, spin-polarised): 76 s (3 steps) and 7.1 min (20 steps) on 16 vCPUs.", "Our DFT code, PBEsol+U single point with band energies, 3 runs (20 atoms, 400 k-points, spin-polarised): from 86 s (bands at 15 k-points) to 2.5 min (bands at 539 k-points) on 16 vCPUs (AMD EPYC), summing to 5.5 min.", "phonopy, phonon spectrum and thermal properties from given force constants (10 atoms): 2 s on 4 vCPUs (Intel Xeon).", "phonopy, phonon density of states from given force constants (10 atoms): 2 s on 4 vCPUs (Intel Xeon).", "phonopy, phonon dispersion from given force constants (10 atoms): 1 s on 4 vCPUs (Intel Xeon).", "Together these used 50 vCPU-hours."]}}